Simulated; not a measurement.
{"formula": "Sb5Se5S2", "space_group": "C2/m", "property": "relaxed structure and formation energy", "method": {"name": "r²SCAN+rVV10", "program": "dft", "known_error": "On compounds with a large volume per atom in our tests, it missed measured formation enthalpies by 0.06 eV per atom and volumes by 1.7% on average. Its competing phases and elements may have used any of our builds. Put on one zero, their energies agreed within 0.13 meV per atom in nine of ten, but about one magnetic run in fifty ended in another state."}, "notes": ["A learned potential took the relaxation's first steps, and DFT finished it. No distortion of lower symmetry was looked for, except any that an order of spins or orbitals brings, so the crystal may be unstable against one.", "The values with spin–orbit coupling rest on a further run, with no atom moved. All the others leave it out.", "The hull is built from a list of measured and predicted phases of these elements, in the same method. Most of those were relaxed by a learned potential and then loosely by DFT, which in a few left the potential's cell as it was.", "The states at the Fermi level are averaged over about 0.1 eV.", "A label such as Sb1 counts that element's sites, in the structure's order.", "The formation energy is relative to rhombohedral Sb, trigonal Se and orthorhombic S₈.", "Our list of phases has no other structure of this formula, so none was compared."], "caution": "Some of these results are doubtful; see the notes after them.", "structure": {"cell": {"a": 13.271, "b": 4.193, "c": 12.095, "beta": 105.47}, "sites": [["Sb", "2a", 0, 0, 0], ["Sb", "4i", 0.1241, 0, 0.4392], ["Sb", "4i", 0.3394, 0, 0.1678], ["Se", "2d", 0, 0.5, 0.5], ["Se", "4i", 0.2639, 0, 0.6423], ["Se", "4i", 0.3443, 0, 0.948], ["S", "4i", 0.0387, 0, 0.7917]], "relaxed_in": "r²SCAN+rVV10", "before_relaxation": {"source": "a calculated one from the Alexandria database", "space_group": "C2/m", "cell": {"a": 13.57, "b": 4.192, "c": 12.369, "beta": 105.63}, "sites": [["Sb", "2a", 0, 0, 0], ["Sb", "4i", 0.1231, 0, 0.438], ["Sb", "4i", 0.3346, 0, 0.162], ["Se", "2d", 0, 0.5, 0.5], ["Se", "4i", 0.263, 0, 0.6386], ["Se", "4i", 0.3437, 0, 0.9461], ["S", "4i", 0.0422, 0, 0.7959]]}}, "values": {"formation_energy_eV_per_atom": -0.202, "energy_above_hull_meV_per_atom": 87, "cohesive_energy_eV_per_atom": 3.01, "band_gap_eV": 0.0, "states_at_fermi_level_per_eV_per_atom": 0.19, "unenhanced_sommerfeld_coefficient_mJ_per_K2_per_mol_of_atoms": 0.45, "density_g_per_cm3": 5.47, "volume_Å3_per_atom": 27.02, "magnetic_order": "none", "formation_energy_with_spin_orbit_eV_per_atom": -0.195, "band_gap_with_spin_orbit_eV": 0.0, "states_at_fermi_level_with_spin_orbit_per_eV_per_atom": 0.19, "dimensions_of_bonding": 3, "is_polar": false, "nearest_neighbours_Å": {"Sb–S": 2.61, "Sb–Se": 2.66}, "neighbours": {"Sb1": "2 S at 2.70 Å and 4 Se at 2.89 Å [SbS₂Se₄ octahedron, angles 84 to 96°]", "Sb2": "5 Se (1 at 2.66, 2 at 2.88 and 2 at 2.89 Å) and 1 S at 3.04 Å", "Sb3": "2 S at 2.61 Å and 3 Se (1 at 2.68 and 2 at 3.24 Å) [2 more Se at 3.64 Å]", "Se1": "4 Sb at 2.88 Å", "Se2": "3 Sb (1 at 2.66 and 2 at 2.89 Å)", "Se3": "5 Sb (1 at 2.68, 2 at 2.89 and 2 at 3.24 Å)", "S": "4 Sb (2 at 2.61, 1 at 2.70 and 1 at 3.04 Å)"}, "shortest_distances_of_other_pairs_Å": {"Sb–Sb": 3.89}, "lowest_mixture_of_other_formulas": [{"formula": "Sb2Se3", "space_group": "Pnma", "share_of_atoms": 0.694, "formation_energy_eV_per_atom": -0.289, "structure_is_from": "the Materials Project"}, {"formula": "Sb2S3", "space_group": "Pnma", "share_of_atoms": 0.278, "formation_energy_eV_per_atom": -0.319, "structure_is_from": "the Materials Project"}, {"formula": "Sb", "share_of_atoms": 0.028}], "energy_above_that_mixture_meV_per_atom": 87}, "notes_on_the_results": {"notes": ["In a separate calculation of its elastic constants at 0 K, a strain lowered the structure's energy, so it came out mechanically unstable. These values are for it undistorted.", "Through its 4 Se and 2 S, Sb1 shares edges with 8 Sb, and corners with 6 Sb (Sb–S/Se–Sb 126 to 167°). Through its 5 Se and 1 S, Sb2 shares edges with 5 Sb, and corners with 5 Sb (Sb–S/Se–Sb 115 to 180°). Through its 3 Se and 2 S, Sb3 shares edges with 7 Sb, and corners with 4 Sb (Sb–S/Se–Sb 115 to 167°).", "No moments survive from a start with parallel spins."]}, "run_times": {"relaxation_and_ground_state": ["The learned potential PET-MAD, first guess at the structure, which DFT may not use (12 atoms): 14 s on 4 vCPUs (AMD EPYC).", "r²SCAN+rVV10 single point, 3 runs (12 atoms): from 15 s (120 k-points, light settings) to 28 s (120 k-points, spin-polarised, light settings) on 4 vCPUs (Intel Xeon), summing to 70 s.", "r²SCAN+rVV10 relaxation, 2 runs (12 atoms): 24 s (288 k-points, 7 steps) and 29 s (120 k-points, 11 steps) on 16 vCPUs.", "r²SCAN+rVV10 single point with band energies (12 atoms, 150 k-points, bands at 236 k-points): 3 s on one H100 GPU.", "r²SCAN+rVV10 single point with density of states (12 atoms, 80 k-points, 640-point k-mesh for the density of states): 17 s on 16 vCPUs (Intel Xeon 6975P-C).", "r²SCAN+rVV10+SOC single point with density of states (12 atoms, 80 k-points, 640-point k-mesh for the density of states): 94 s on 16 vCPUs (Intel Xeon).", "Together these used 49 vCPU-minutes and 3 s of an H100."]}}